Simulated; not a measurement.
{"formula": "Y2WO6", "space_group": "P2/c", "property": "infrared spectrum", "method": {"name": "r²SCAN, from the harmonic vibrations at Γ and the Born charges", "program": "dft", "known_error": "In our tests of r²SCAN on 200 measured infrared and Raman lines of 41 crystals, half of the frequencies were within 1.6% and nine in ten within 7%, soft ones worst, but no intensity was compared with a measurement."}, "notes": ["By symmetry, the optical modes are 26Ag + 28Bg, seen in Raman spectra alone; and 25Au + 26Bu, seen in infrared spectra alone.", "The lines are at their harmonic, transverse frequencies. Stability away from Γ wasn't calculated. Only some are described one by one, mostly the strongest. Intensities are areas, averaged over directions and for a mole of the formula as it's written. A relative one has the largest as 100, and is null where symmetry forbids the line. Brackets give the direction of the field that is absorbed. Only the main shares of the kinetic energy are given. A line with no motion named may still stretch bonds.", "The values leave out spin–orbit coupling.", "The remaining notes are on the crystal's structure and ground state.", "In a wide-gap oxide of Ti, V, Nb, Ta, Mo or W, the gap in r²SCAN is typically 0 to 15% below the measured edge of absorption, by our tests."], "structure": {"cell": {"a": 7.621, "b": 5.339, "c": 11.363, "beta": 104.46}, "sites": [["Y", "2e", 0, 0.182, 0.25], ["Y", "2f", 0.5, 0.2374, 0.25], ["Y", "4g", 0.2984, 0.3113, 0.9222], ["W", "4g", 0.221, 0.2469, 0.613], ["O", "4g", 0.0095, 0.1419, 0.8883], ["O", "4g", 0.1346, 0.348, 0.4525], ["O", "4g", 0.2103, 0.4872, 0.2281], ["O", "4g", 0.2848, 0.037, 0.7711], ["O", "4g", 0.3516, 0.0208, 0.0702], ["O", "4g", 0.4369, 0.4627, 0.6036]], "relaxed_in": "r²SCAN", "starting_structure": "a calculated one from the Materials Project"}, "values": {"infrared_active_lines": 51, "strongest_line_cm-1": 352, "its_intensity_km_per_mol": 1538, "total_intensity_km_per_mol": 9761, "highest_polar_longitudinal_frequency_cm-1": 857, "lines": [{"frequency_cm-1": 78, "symmetry": "Bg", "relative_intensity": null, "raman_active": true, "kinetic_energy": "W 50%, Y 38%", "motion": "shifts WO₆ groups"}, {"frequency_cm-1": 197, "symmetry": "Bu (⊥ b)", "relative_intensity": 31, "raman_active": false, "kinetic_energy": "Y 58%, O 35%"}, {"frequency_cm-1": 295, "symmetry": "Bu (⊥ b)", "relative_intensity": 38, "raman_active": false, "kinetic_energy": "O 90%", "motion": "bends WO₆ groups"}, {"frequency_cm-1": 352, "symmetry": "Bu (⊥ b)", "relative_intensity": 100, "raman_active": false, "kinetic_energy": "O 82%", "motion": "bends WO₆ groups"}, {"frequency_cm-1": 397, "symmetry": "Au (∥ b)", "relative_intensity": 35, "raman_active": false, "kinetic_energy": "O 86%", "motion": "bends WO₆ groups"}, {"frequency_cm-1": 401, "symmetry": "Au (∥ b)", "relative_intensity": 33, "raman_active": false, "kinetic_energy": "O 95%", "motion": "bends WO₆ groups"}, {"frequency_cm-1": 474, "symmetry": "Bu (⊥ b)", "relative_intensity": 30, "raman_active": false, "kinetic_energy": "O 89%", "motion": "stretches Y–O"}, {"frequency_cm-1": 561, "symmetry": "Bu (⊥ b)", "relative_intensity": 34, "raman_active": false, "kinetic_energy": "O 98%", "motion": "stretches Y–O"}, {"frequency_cm-1": 725, "symmetry": "Bu (⊥ b)", "relative_intensity": 35, "raman_active": false, "kinetic_energy": "O 96%", "motion": "stretches W–O antisymmetrically"}, {"frequency_cm-1": 836, "symmetry": "Au (∥ b)", "relative_intensity": 1, "raman_active": false, "kinetic_energy": "O 98%", "motion": "stretches W–O"}], "all_absorbing_lines_cm-1": [95, 96, 134, 143, 144, 156, 166, 170, 172, 182, 187, 197, 203, 208, 225, 236, 244, 255, 266, 280, 285, 286, 295, 303, 316, 324, 324, 352, 378, 397, 401, 404, 411, 454, 462, 474, 484, 521, 524, 550, 561, 576, 590, 592, 622, 643, 683, 725, 777, 835, 836], "their_relative_intensities": [2, 0, 8, 0, 0, 5, 1, 21, 3, 6, 1, 31, 8, 6, 6, 10, 1, 4, 9, 3, 6, 3, 38, 2, 3, 4, 20, 100, 2, 35, 33, 30, 6, 13, 0, 30, 11, 3, 10, 10, 34, 0, 20, 14, 16, 13, 6, 35, 0, 9, 1]}, "ground_state": {"method": "r²SCAN", "program": "dft", "energy_above_hull_meV_per_atom": 0, "magnetic_order": "none"}, "notes_on_the_results": {"notes": ["The Born charges, as means over directions and each element's atoms, are 4.12 for Y, 6.52 for W and −2.46 for O."]}, "run_times": {"this_property": ["r²SCAN DFPT Γ-point phonons, permittivity and Born charges with their ground state (36 atoms, 18 k-points, 6×6×6 k-mesh for the field's response in a reduced basis): 14 min on 16 vCPUs (AMD EPYC)."]}}